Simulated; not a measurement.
{"formula": "CrPSe", "space_group": "P2_13", "property": "effective masses", "method": {"name": "r²SCAN without spin–orbit coupling or phonons, as the bare bands' conductivity masses, averaged over each edge's carriers at 300 K", "program": "The DFT code and BoltzTraP2 26.3.1", "known_error": "We have no test on magnets, whose masses depend strongly on the functional."}, "notes": ["The distance to the next band is the least at one k-point, among the states within 0.1 eV of the edge.", "A density-of-states mass is that of one band with both spins which would hold as many carriers.", "The moments are held in their order, which a real crystal may have lost at 300 K. Another order, even of nearly the same energy, can halve or double a heavy mass.", "Coordinates of k are in the reciprocal axes of the conventional cell.", "The remaining notes are on the crystal's structure and ground state.", "r²SCAN can choose the wrong magnetic order, or give one to a crystal that really has none."], "caution": "Some of these results are doubtful; see the notes after them.", "structure": {"cell": {"a": 5.988}, "sites": [["Cr", "4a", 0.0115, 0.0115, 0.0115], ["P", "4a", 0.6106, 0.6106, 0.6106], ["Se", "4a", 0.3888, 0.3888, 0.3888]], "relaxed_in": "r²SCAN", "starting_structure": "a calculated one from the Alexandria database"}, "values": {"electron_mass_mₑ": 1.8, "electron_density_of_states_mass_mₑ": 4.2, "effective_density_of_conduction_states_at_300_K_per_cm3": 2.2e+20, "conduction_bottom_at": "near k = (0.47, 0.47, 0.47)", "distance_to_the_next_conduction_band_of_its_spin_eV": 0.0, "distance_to_the_conduction_bottom_of_the_other_spin_eV": 0.18, "hole_mass_mₑ": 0.46, "hole_density_of_states_mass_mₑ": 1.5, "effective_density_of_valence_states_at_300_K_per_cm3": 4.8e+19, "valence_top_at": "near k = (0.4, 0.4, 0)", "distance_to_the_next_valence_band_of_its_spin_eV": 0.05, "distance_to_the_valence_top_of_the_other_spin_eV": 0.17}, "ground_state": {"method": "r²SCAN", "program": "dft", "energy_above_hull_meV_per_atom": 73, "magnetic_order": "ferromagnetic"}, "notes_on_the_results": {"notes": ["HSE06 puts the conduction bottom near k = (0.17, 0, 0), so the electrons' masses may differ from these.", "The remaining notes are on the crystal's structure and ground state.", "Without a U, the gap in r²SCAN of a compound with moments on an open d shell can be several times too narrow."]}, "run_times": {"this_property": ["r²SCAN single point with band energies, 6 runs (12 atoms, 250 k-points, spin-polarised): from 10 s (bands at 22 k-points) to 30 s (bands at 320 k-points) on 16 vCPUs (AMD EPYC), summing to 2.2 min.", "r²SCAN single point with band energies (12 atoms, 250 k-points, bands at 2 k-points, spin-polarised): 30 s on 4 vCPUs (Intel Xeon).", "BoltzTraP2, band interpolation and Boltzmann transport (12 atoms, 14 bands, 619 irreducible k-points): 21 s on 4 vCPUs (AMD EPYC).", "Together these used 39 vCPU-minutes."]}}